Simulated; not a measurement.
{"series": "The residual resistivity of metals with Ru on sites of the host, about 3 for each 100 of all the crystal's sites", "what_changes": "the host", "about": "These values are gathered from the members' own records, and the series may have further members that aren't given here. A pair of members is compared in the methods that have both. The methods disagree on it if two put it in opposite orders, each by more than any stated margin, and it's otherwise too close to tell if one is within that margin. Signs are counted likewise. A percentage is null where the mean size is within the margin. Agreement between methods doesn't show that they're right.", "quantities": [{"quantity": "the residual resistivity, in µΩ·cm", "methods_and_checks": ["The Kubo–Greenwood formula on plane-wave DFT in VASP, with our own extrapolation from an added scattering rate η to none, in three random supercells of about 200 sites, with their atoms at rest after relaxations by a learned potential and then PBEsol. The cells' scatter leaves a value unsure by several per cent or more, in all the methods alike, so close members' order is unsure. We didn't calculate whether a crystal would hold so much disorder. We compared about 680 of our results with about 3 defects for each 100 sites, in PBEsol, with the dilute limit by another method and program, which they needn't match exactly. In hosts with ample carriers, about 530 defects with no spin gave a median of 0.99 times that limit, with four fifths between 0.78 and 1.22 times, and all between 0.3 and 2.5. Another 70 weak scatterers, whose limit is under 5 µΩ·cm, gave 0.8 to 2.3 times, and 34 that were run with spin 0.2 to 1.9. In semimetals and other hosts with few carriers, 46 gave 0.1 to 3.3 times. That leaves out the cases that we call unresolved and ten whose guests lay in another place, and no larger amount was compared. The functionals share these errors, so their spread is no bound on them. This method narrowly passed its lab check on crystals. r²SCAN (or PBEsol, for three with moments) was off by a factor of 1.32 on average, where our limit for passing is 1.35, against the measured residual resistivities of 21 crystals with 2 to 26% of vacancies or solutes. It gave 0.6 to 1.3 times the measured value, but 3.5 times for one nitride whose perfect crystal is unstable. It put in the right order all ten pairs that differ only in amount, and whose measured values differ by over 20%. None had interstitials or exchanged atoms, and none was of NiAl, TiN, Ru, Mo, Rh or Ir."], "members": [{"member": "Cu (fcc), with 2.9 for each 100 of all its sites", "note": "In r²SCAN, PBEsol and LDA the cells differ so much that the value is over 15% unsure.", "r²SCAN": 23.2, "PBEsol": 23.3, "LDA": 23.3}, {"member": "Al (fcc), with 2.9 for each 100 of all its sites", "r²SCAN": 14.9, "PBEsol": 14.4, "LDA": 14.1}, {"member": "Mo (bcc), with 3.0 for each 100 of all its sites", "r²SCAN": 7.2, "PBEsol": 7.3, "LDA": 7.4}, {"member": "Ta (bcc), with 3.0 for each 100 of all its sites", "r²SCAN": 5.2, "PBEsol": 5.5, "LDA": 5.6}, {"member": "W (bcc), with 3.0 for each 100 of all its sites", "r²SCAN": 11.4, "PBEsol": 10.7, "LDA": 10.0}], "agreement": {"margin": 2.0, "all methods": {"on_each_member's_sign": {"agree": 5, "disagree": 0}, "on_each_pair's_order": {"agree": 9, "disagree": 0, "too_close_to_tell": 1}}, "PBEsol against r²SCAN": {"on_each_member's_sign": {"agree": 5, "disagree": 0}, "on_each_pair's_order": {"agree": 9, "disagree": 0, "too_close_to_tell": 1}, "mean_difference": -0.14, "mean_absolute_difference_as_percent_of_the_mean_size": 2.7, "mean_absolute_difference_in_changes_between_members_as_percent_of_their_mean_size": 5.9}, "LDA against r²SCAN": {"on_each_member's_sign": {"agree": 5, "disagree": 0}, "on_each_pair's_order": {"agree": 9, "disagree": 0, "too_close_to_tell": 1}, "mean_difference": -0.3, "mean_absolute_difference_as_percent_of_the_mean_size": 4.7, "mean_absolute_difference_in_changes_between_members_as_percent_of_their_mean_size": 10.5}}}]}